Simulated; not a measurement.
{"material": "amorphous SiO₂/largely crystalline HfO₂ with an oxide layer of 50% Al and 50% W", "family": "dipole layers between amorphous silica and largely crystalline hafnia", "design": {"dopant": "Al", "codopant": "W", "share": 50}, "added_cations_1e14_per_cm2": {"Al": 3.63, "W": 3.63}, "method": "Learned potentials made this structure. NEP89 quenched the two films, and PET-MAD relaxed them, and then, with every mass set to 25 u, melted the middle of the stack at 5000 K, held it at 3200 K for 4.5 ps, cooled it to 1400 K in 9 ps and then to 100 K, and relaxed it. r²SCAN at 500 eV (PAW, Γ point, dipole correction) then relaxed it for up to 12 steps, towards 0.12 eV/Å. Atoms tagged 0 stayed where the potentials put them, and those tagged 2 moved as one body. The undoped stacks' and crystalline oxides' values were calculated beforehand in the DFT code, with the same PAW files. A threshold shift is the vacuum step of a blank, which is the same stack with a layer of HfO₂, less this stack's.", "check_against_measurements": "This method missed its check: for six elements, differences between mean shifts were 0.32 V off, where 0.25 was allowed and predicting no change gives 0.44. That supports a large change's direction, and not its size. The other quantities are unchecked. Measured with Al alone, in other stacks: +40 mV for each 10¹⁴/cm² (Suarez-Segovia et al., IEEE Electron Device Letters), and +0.12 V for 0.56 nm of its oxide (Zheng et al., IEEE Transactions on Electron Devices, 2022). No measured shift was compared for W.", "limits": "There is no silicon channel, gate metal or fixed charge, and the layer was put at the interface by hand. The potentials have no explicit long-range electrostatics. PET-MAD's energies favour large dipoles more than r²SCAN's do, so it probably exaggerates differences between layers. The slab's free faces can set its gap. The melt's height is fixed by an assumed volume for each oxide, which the added thickness mostly repeats.", "note": "This is one small glass. Its step scatters from glass to glass by 0.6 to 1.2 V, depending on the layer, so only the mean of many is a prediction. A state's shares are as the DFT code divides it among the atoms, and another division would give other shares.", "zero_of_the_shifts": "The blank only adds HfO₂ to HfO₂, which should shift nothing, yet its vacuum step lies 0.26 ± 0.05 V from that of the stack with no layer, for an unknown cause. So the zero of these shifts is unsure by about that much, and those from the blank were mostly more negative than the measured ones.", "threshold_shift_of_all_cells_V": {"mean": 0.095, "standard_error": 0.073, "cells": 124, "mean_from_the_stack_with_no_layer": 0.362}, "r2SCAN": {"vacuum_step_hafnia_less_silica_eV": -2.26, "slab_gap_eV": 2.858, "highest_filled_state_shares": {"O": 0.96, "Si": 0.03, "Hf": 0.0, "W": 0.0, "Al": 0.01}, "lowest_empty_state_shares": {"O": 0.4, "Si": 0.0, "Hf": 0.02, "W": 0.57, "Al": 0.0}, "threshold_shift_V": 0.668, "largest_force_left_eV_per_angstrom": 0.071, "dopants": {"Al": {"effective_coordination_number": 4.13, "oxygen_bond_angstrom": 1.779, "share_of_its_oxygens_on_Si": 0.29, "share_of_its_oxygens_on_Hf": 0.41}, "W": {"effective_coordination_number": 4.17, "oxygen_bond_angstrom": 1.806, "share_of_its_oxygens_on_Si": 0.12, "share_of_its_oxygens_on_Hf": 0.35}}, "Si_O_Si_bridges": 44, "oxygens_on_one_Si": 8, "O_O_bonds": 0}, "structure_from_the_learned_potentials": {"cell_angstrom": [10.5, 10.5, 30.0], "elements": "O O O Si O Si O Si O O O Si Si O Si O Si O O Si O O O Si Si O O O Si Si O Si O Si O Si O Si O Si O O Si O Si O O O O Si O O O O O O O O O O Si O Si O Si O O O O O Si O O O O O Hf O Hf Hf Hf Hf O O O O Hf O O Hf O O Hf O O Hf O O Hf O O O Hf O O O O Hf O Hf Hf O O O Hf O Hf O Hf O Hf O O Hf O O O O O O O O O O Hf Hf O Hf O Hf O O Hf O O O O O O W O O W O O Al W O O Al O W Al O O O O Al O O", "tags": "00010110010111000001011011011100011010101001101101001010110000110101000111112111221121212222221222112111212122122211121211122221211211212212211211111111111111111111111111", "positions_angstrom": [[5.747, 2.725, 7.818], [1.735, 3.892, 5.849], [0.318, 4.396, 7.996], [6.148, 3.238, 9.274], [6.294, 5.914, 7.678], [3.679, 4.096, 10.707], [2.122, 6.41, 13.632], [0.259, 4.372, 6.369], [9.318, 0.576, 5.588], [10.4, 4.424, 10.629], [5.131, 6.697, 5.582], [10.043, 8.701, 11.843], [0.9, 4.888, 9.441], [1.108, 0.849, 12.389], [8.843, 1.992, 6.248], [10.344, 5.91, 5.965], [7.461, 5.685, 8.78], [9.013, 8.357, 6.228], [1.593, 8.544, 7.952], [5.249, 9.032, 11.723], [6.5, 4.325, 5.627], [5.414, 8.886, 10.105], [9.384, 10.15, 12.208], [5.953, 2.95, 6.229], [1.445, 8.047, 9.498], [4.096, 8.198, 12.428], [3.918, 0.04, 8.815], [2.363, 4.286, 9.782], [0.067, 3.953, 12.188], [4.141, 8.928, 9.14], [9.634, 3.344, 5.758], [9.035, 6.769, 6.43], [1.346, 0.962, 8.62], [0.554, 6.498, 13.812], [1.571, 3.533, 12.572], [6.416, 5.857, 6.049], [0.542, 8.869, 10.557], [2.049, 9.017, 6.469], [6.265, 1.976, 10.295], [10.226, 0.905, 8.651], [7.034, 6.453, 10.139], [4.352, 7.884, 7.921], [3.193, 3.701, 6.578], [1.01, 6.504, 9.457], [7.5, 7.159, 11.497], [0.735, 9.336, 5.612], [2.945, 8.297, 10.027], [7.455, 5.966, 12.685], [9.304, 1.963, 7.817], [5.207, 1.695, 11.496], [8.743, 6.346, 8.002], [9.842, 10.011, 7.924], [0.09, 7.934, 13.156], [4.4, 3.028, 5.664], [5.129, 0.151, 11.956], [3.531, 5.275, 7.058], [4.999, 4.25, 9.76], [5.768, 2.525, 12.82], [7.236, 1.981, 5.913], [2.794, 10.474, 6.577], [9.833, 9.723, 6.324], [7.792, 6.409, 5.474], [10.128, 1.069, 11.794], [9.64, 2.569, 12.352], [3.943, 6.858, 6.685], [9.863, 1.13, 10.191], [7.516, 4.09, 9.097], [6.659, 8.345, 12.201], [2.828, 7.73, 5.871], [3.059, 2.506, 7.7], [2.815, 0.906, 7.929], [3.812, 2.488, 11.172], [7.453, 2.912, 18.936], [5.682, 0.191, 20.604], [7.277, 10.488, 18.667], [2.113, 7.934, 20.946], [0.445, 5.606, 24.095], [9.331, 8.336, 17.322], [9.242, 3.913, 19.139], [0.454, 1.209, 20.432], [2.196, 8.271, 22.991], [7.444, 5.607, 24.095], [3.878, 5.215, 11.824], [9.906, 0.889, 16.81], [7.445, 6.859, 22.512], [5.827, 8.007, 20.883], [9.194, 8.27, 22.994], [2.144, 5.42, 20.718], [7.442, 4.135, 22.708], [5.691, 3.019, 22.997], [0.443, 9.386, 22.708], [9.192, 4.459, 24.523], [7.445, 0.355, 24.101], [7.442, 1.608, 22.52], [2.252, 0.154, 20.784], [0.444, 0.354, 24.102], [5.699, 9.708, 24.523], [2.194, 4.457, 24.525], [10.31, 6.633, 17.296], [3.945, 7.843, 19.034], [7.447, 9.388, 22.704], [5.576, 2.746, 20.836], [7.586, 6.775, 20.432], [8.969, 7.66, 11.232], [5.689, 1.651, 24.474], [9.147, 0.257, 20.269], [2.192, 6.899, 24.463], [0.447, 6.511, 20.463], [5.694, 6.902, 24.465], [3.943, 5.607, 24.093], [5.592, 3.943, 18.93], [3.94, 4.134, 22.705], [9.192, 9.706, 24.526], [9.196, 1.649, 24.474], [2.234, 9.093, 19.371], [9.234, 7.916, 20.799], [5.676, 9.168, 19.169], [2.191, 1.647, 24.476], [9.248, 10.081, 18.188], [5.691, 4.461, 24.519], [3.961, 1.353, 20.448], [6.899, 7.622, 18.596], [10.479, 2.325, 18.828], [2.192, 3.016, 23.0], [0.444, 6.858, 22.51], [3.944, 6.859, 22.51], [2.196, 9.705, 24.521], [0.542, 5.036, 18.842], [9.196, 6.9, 24.467], [9.191, 2.732, 20.902], [9.121, 5.374, 20.588], [0.444, 1.607, 22.518], [3.472, 1.647, 13.902], [5.9, 5.469, 20.279], [9.192, 3.019, 22.999], [3.974, 6.367, 20.4], [3.941, 1.608, 22.518], [5.697, 8.271, 22.991], [3.738, 4.754, 19.049], [3.946, 0.354, 24.101], [3.948, 9.387, 22.707], [6.049, 5.046, 17.407], [7.416, 1.375, 20.351], [0.444, 4.134, 22.708], [1.96, 3.098, 17.626], [2.21, 2.715, 20.532], [5.295, 9.711, 17.009], [10.201, 5.243, 13.138], [9.834, 3.762, 16.791], [0.481, 2.43, 16.766], [6.533, 4.071, 14.678], [4.566, 2.119, 18.484], [6.634, 5.778, 14.299], [0.213, 6.491, 15.414], [0.988, 7.529, 18.697], [7.133, 6.371, 17.375], [4.369, 0.716, 17.154], [5.013, 6.384, 14.115], [1.048, 2.277, 15.059], [2.096, 4.098, 19.296], [2.819, 0.481, 16.466], [4.807, 2.726, 14.403], [3.62, 6.578, 12.861], [0.67, 10.24, 18.872], [3.839, 10.366, 18.894], [3.881, 4.11, 14.729], [7.407, 6.7, 15.638], [1.787, 2.041, 13.424], [8.627, 5.747, 18.076], [5.326, 1.825, 15.941]]}, "structure_after_r2SCAN": {"cell_angstrom": [10.5, 10.5, 30.0], "elements": "O O O Si O Si O Si O O O Si Si O Si O Si O O Si O O O Si Si O O O Si Si O Si O Si O Si O Si O Si O O Si O Si O O O O Si O O O O O O O O O O Si O Si O Si O O O O O Si O O O O O Hf O Hf Hf Hf Hf O O O O Hf O O Hf O O Hf O O Hf O O Hf O O O Hf O O O O Hf O Hf Hf O O O Hf O Hf O Hf O Hf O O Hf O O O O O O O O O O Hf Hf O Hf O Hf O O Hf O O O O O O W O O W O O Al W O O Al O W Al O O O O Al O O", "tags": "00010110010111000001011011011100011010101001101101001010110000110101000111112111221121212222221222112111212122122211121211122221211211212212211211111111111111111111111111", "positions_angstrom": [[5.747, 2.725, 7.818], [1.735, 3.892, 5.849], [0.318, 4.396, 7.996], [6.148, 3.244, 9.267], [6.294, 5.914, 7.678], [3.689, 4.113, 10.701], [2.148, 6.442, 13.597], [0.259, 4.372, 6.369], [9.318, 0.576, 5.588], [10.425, 4.41, 10.635], [5.131, 6.697, 5.582], [10.074, 8.706, 11.847], [0.906, 4.888, 9.436], [1.184, 0.862, 12.316], [8.843, 1.992, 6.248], [10.344, 5.91, 5.965], [7.461, 5.685, 8.78], [9.013, 8.357, 6.228], [1.593, 8.544, 7.952], [5.272, 9.055, 11.706], [6.5, 4.325, 5.627], [5.426, 8.9, 10.094], [9.448, 10.159, 12.243], [5.953, 2.95, 6.229], [1.462, 8.044, 9.497], [4.13, 8.221, 12.428], [3.918, 0.04, 8.815], [2.37, 4.291, 9.781], [0.108, 3.945, 12.192], [4.146, 8.931, 9.133], [9.634, 3.344, 5.758], [9.035, 6.769, 6.43], [1.346, 0.962, 8.62], [0.582, 6.488, 13.799], [1.613, 3.55, 12.596], [6.416, 5.857, 6.049], [0.578, 8.872, 10.573], [2.049, 9.017, 6.469], [6.264, 1.99, 10.294], [10.226, 0.905, 8.651], [7.044, 6.459, 10.141], [4.352, 7.884, 7.921], [3.193, 3.701, 6.578], [1.012, 6.505, 9.466], [7.528, 7.186, 11.478], [0.735, 9.336, 5.612], [2.962, 8.285, 10.027], [7.522, 6.008, 12.68], [9.304, 1.963, 7.817], [5.22, 1.717, 11.502], [8.743, 6.346, 8.002], [9.842, 10.011, 7.924], [0.076, 7.919, 13.17], [4.4, 3.028, 5.664], [5.149, 0.169, 11.95], [3.531, 5.275, 7.058], [4.998, 4.256, 9.743], [5.804, 2.531, 12.822], [7.236, 1.981, 5.913], [2.794, 10.474, 6.577], [9.833, 9.723, 6.324], [7.792, 6.409, 5.474], [10.18, 1.066, 11.783], [9.699, 2.556, 12.368], [3.943, 6.858, 6.685], [9.862, 1.113, 10.194], [7.516, 4.09, 9.097], [6.687, 8.373, 12.18], [2.828, 7.73, 5.871], [3.059, 2.506, 7.7], [2.815, 0.906, 7.929], [3.825, 2.514, 11.192], [7.566, 2.689, 18.938], [5.79, -0.052, 20.602], [7.392, 10.286, 18.662], [2.229, 7.696, 20.938], [0.568, 5.342, 24.093], [9.454, 8.143, 17.38], [9.357, 3.68, 19.125], [0.577, 0.973, 20.417], [2.318, 8.006, 22.988], [7.566, 5.343, 24.093], [3.906, 5.237, 11.812], [10.039, 0.704, 16.765], [7.568, 6.595, 22.51], [5.946, 7.775, 20.879], [9.317, 8.006, 22.991], [2.271, 5.179, 20.73], [7.565, 3.871, 22.705], [5.814, 2.755, 22.995], [0.566, 9.121, 22.706], [9.315, 4.195, 24.52], [7.568, 0.09, 24.099], [7.565, 1.344, 22.518], [2.375, -0.092, 20.783], [0.567, 0.089, 24.1], [5.821, 9.443, 24.521], [2.317, 4.193, 24.523], [10.419, 6.443, 17.297], [4.073, 7.623, 19.038], [7.569, 9.124, 22.702], [5.697, 2.501, 20.837], [7.71, 6.545, 20.427], [8.987, 7.703, 11.201], [5.812, 1.387, 24.472], [9.266, 0.026, 20.251], [2.315, 6.635, 24.461], [0.575, 6.268, 20.46], [5.816, 6.638, 24.463], [4.065, 5.342, 24.091], [5.706, 3.72, 18.93], [4.063, 3.869, 22.703], [9.315, 9.441, 24.524], [9.318, 1.385, 24.472], [2.355, 8.864, 19.361], [9.36, 7.668, 20.804], [5.788, 8.954, 19.154], [2.314, 1.383, 24.474], [9.372, 9.918, 18.16], [5.814, 4.197, 24.517], [4.076, 1.111, 20.437], [7.004, 7.403, 18.602], [10.588, 2.088, 18.809], [2.314, 2.752, 22.998], [0.566, 6.594, 22.508], [4.067, 6.595, 22.508], [2.319, 9.44, 24.518], [0.658, 4.804, 18.869], [9.319, 6.636, 24.465], [9.32, 2.487, 20.894], [9.228, 5.134, 20.577], [0.566, 1.342, 22.516], [3.537, 1.637, 13.876], [6.025, 5.234, 20.281], [9.315, 2.754, 22.997], [4.099, 6.14, 20.398], [4.064, 1.343, 22.516], [5.819, 8.006, 22.989], [3.856, 4.544, 19.048], [4.069, 0.09, 24.099], [4.071, 9.122, 22.705], [6.175, 4.83, 17.423], [7.531, 1.142, 20.344], [0.567, 3.869, 22.706], [2.07, 2.9, 17.636], [2.324, 2.48, 20.522], [5.403, 9.541, 16.977], [10.228, 5.24, 13.129], [9.949, 3.576, 16.804], [0.604, 2.247, 16.748], [6.575, 4.066, 14.63], [4.658, 1.912, 18.494], [6.674, 5.775, 14.27], [0.27, 6.423, 15.405], [1.132, 7.292, 18.687], [7.24, 6.164, 17.377], [4.485, 0.55, 17.123], [5.048, 6.367, 14.089], [1.146, 2.176, 15.034], [2.22, 3.874, 19.293], [2.931, 0.332, 16.438], [4.863, 2.697, 14.424], [3.654, 6.599, 12.84], [0.787, 10.014, 18.865], [3.943, 10.154, 18.862], [3.941, 4.074, 14.796], [7.435, 6.623, 15.666], [1.859, 2.028, 13.38], [8.743, 5.546, 18.067], [5.39, 1.718, 15.928]]}, "run_times": ["melt and quench of 2 cells with the learned potential PET-MAD, 64 runs (170 atoms): 2,884 to 5,459 s each on 4 vCPUs (AMD EPYC).", "r²SCAN relaxation, 127 runs (170 atoms): 126 to 1,342 s each on 16 vCPUs (AMD EPYC, Intel Xeon).", "HSE06 single point, 4 runs (170 atoms): 478 to 1,537 s each on 16 vCPUs (AMD EPYC, Intel Xeon)."]}